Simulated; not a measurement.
{"formula": "La3Y2Co2", "space_group": "C2/m", "property": "magnetocrystalline anisotropy and orbital moments", "method": {"name": "r²SCAN with spin–orbit coupling, in the projected form, by second variation, summed by tetrahedra", "program": "dft", "known_error": "On 20 ferromagnetic metals in our tests, given their measured structures and orders, it had the measured easy direction for 16 and the anisotropy constant within a factor of two for 10, but another order can reverse its sign. r²SCAN has no unique form for spins that can tilt. On 60 random magnets with small cells, in the DFT code but with smearing, older PAW data and coarser k-meshes, the spin–orbit part in its multicollinear form, which we trust less, differed from the projected form's by a median of 21%, and had the other sign for 6. In the projected form, second variation came within 10% of self-consistent runs for 56 of the 58 of those that had both."}, "notes": ["The anisotropy is for 0 K, and includes the dipolar energy. We haven't tested the orbital moments against measurements.", "An element's sites are numbered as they come in the structure."], "caution": "The crystal's structure or ground state is in some doubt; see the notes after the results.", "structure": {"cell": {"a": 12.532, "b": 3.76, "c": 9.398, "beta": 117.16}, "sites": [["La", "2a", 0, 0, 0], ["La", "4i", 0.1125, 0, 0.4317], ["Y", "4i", 0.3258, 0, 0.1829], ["Co", "4i", 0.3169, 0, 0.7528]], "relaxed_in": "r²SCAN", "starting_structure": "a calculated one from the Alexandria database"}, "values": {"anisotropy_constant_MJ_per_m3": 0.11, "anisotropy_energy_meV_per_magnetic_atom": 0.067, "easy_axis": "[0.29 0 1]", "hard_axis": "[1 0 0.11]", "direction_is_clear_of_the_k_point_error": true, "orbital_moments_μB": {"spins along [0.29 0 1]": {"La2": -0.004, "Y": -0.009, "Co": 0.062}, "spins along b": {"La2": 0.004, "Y": -0.008, "Co": 0.057}}}, "ground_state": {"method": "r²SCAN", "program": "dft", "energy_above_hull_meV_per_atom": null, "magnetic_order": "antiferromagnetic"}, "notes_on_the_results": {"notes": ["In the calculated order, spins are parallel out to 3.76 Å, and opposed in all of the Co–Co pairs at 4.65 Å and in all at 4.81 Å. The real crystal's pattern can be another.", "Spin–orbit coupling is added to the collinear state by second variation. In r²SCAN the spin moments within atomic spheres are Y ±0.06, Co ±1.38 μB.", "The easiest direction is [0.29 0 1]. Spins along b cost 0.067 meV per magnetic atom more, and along [1 0 0.11], the hardest, 0.147. The barrier between the first two is K = 0.109 MJ/m³, to within about 0.030 from the k-points and how they are summed.", "In meV per magnetic atom, the energy along b less that along [0.29 0 1] is made of +0.087 from spin–orbit coupling in second variation with smearing, −0.017 from removing the smearing and −0.004 from the dipolar fields between the atoms (without a sample's shape). Half the change in each element's spin–orbit energy is La +0.116, Y −0.014, Co −0.019. That splits what two elements cause together equally between them, and would add up to the first part if second order were exact.", "Orbital moments are means over a site's atoms, projected on orthogonalised (Löwdin) atomic orbitals, in second variation, and positive where parallel to the atom's spin.", "The dipolar part is summed over the spin density of the run without spin–orbit coupling. It leaves out each atom's field on itself, taking an atom to be all the points that lie nearest to it.", "In its projected form, r²SCAN sees the spin density only along the direction that is being tested, so a tilt of the spins away from that direction has no exchange field.", "The finest k-mesh has 6,480 points. The directions' energies are summed on it by tetrahedra, which have no smearing but converge more slowly with the k-mesh. The density, the spin and orbital moments and the elements' shares have a Gaussian smearing of 0.1 eV. The PAW data and the cutoff, of 561 eV, are the defaults of the DFT code.", "The remaining notes are on the crystal's structure and ground state.", "Only some starts reach its moments, and DFT often gives such a metal moments that the real one lacks, so this one's may not be real.", "The energy above the hull isn't given."]}, "run_times": {"this_property": ["r²SCAN single point (7 atoms, 240 k-points, spin-polarised): 3.5 min on 8 vCPUs (Intel Xeon).", "NumPy and SciPy, dipolar sum over the spin density: 6 s on 8 vCPUs (Intel Xeon).", "r²SCAN single point with force-theorem magnetic anisotropy, continued from the converged state, 2 runs (7 atoms, 240 k-points, spin-polarised): 15 min (1,920-point k-mesh for the non-self-consistent bands) and 42 min (6,480-point k-mesh for the non-self-consistent bands) on 8 vCPUs (Intel Xeon).", "Together these used 8.0 vCPU-hours."]}}